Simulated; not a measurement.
{"material": "GaSe-type In₂SSe (S–In–In–Se from the bottom) on GaSe-type In₂SSe (Se–In–In–S from the bottom), antiparallel", "series": ["One layer on GaSe-type In₂SSe (Se–In–In–S from the bottom), antiparallel, on a common lattice: the upper layer changes", "GaSe-type In₂SSe (S–In–In–Se from the bottom) on one layer, antiparallel, on a common lattice: the lower layer changes", "Bilayers of one compound, of GaSe's type, with a centre of inversion: the compound changes"], "method": "Plane-wave PAW DFT in VASP, with static nuclei and a dipole correction, for a free-standing stack. It's relaxed in r²SCAN+rVV10 at 380 eV and 12×12 k-points, and again in each of rev-vdW-DF2, optB86b-vdW and LDA, on that method's own lattice. The lattice is the lone layer's. HSE06-D3(BJ) gives single points on the r²SCAN+rVV10 structures, at 350 eV and 6×6 k-points. Levels are generalised Kohn–Sham ones, on the mesh and the lines of symmetry, or for HSE06 on its mesh and at the main method's edges and valleys. Spin–orbit coupling is left out unless it's named, and starts with spin were tried in r²SCAN+rVV10. Each layer's type of structure is assumed, and it may never have been made in that form. The whole upper layer is shifted along the cell's long diagonal, and at each shift only its mean place in the plane is held. Each stacking keeps its symmetry, which in the hollows is threefold. Barriers and stresses are read from a Fourier series through those energies and slopes. Real bilayers switch by moving their walls, so the barrier gives no coercive field. The FFT grids are set by hand, so that compared runs share them, and VASP warns wherever one is under its accurate size.", "definitions": "In the eclipsed stacking the facing anions lie over each other, and the hollow ones are a third and two thirds of the cell's long diagonal from it. A stacking's letters are its planes' sites from the bottom, with capitals for the anions and a space between layers. Two layers are parallel if the sites run the same way from the first plane of each to its second. The binding energy is against the layers alone on the same lattice, per area of one interface, and a spacing is between the facing planes of atoms.", "known_errors": ["Against measurements, r²SCAN+rVV10's mean absolute error, as a share of their mean, is 16% for the steps of BN's and four dichalcogenides' parallel stacks of 2 to 6 layers (chiefly Wang et al., arXiv:2108.07659, and Cao et al., arXiv:2407.20303; 14 values, mostly too low; 18% in changes between like cases, with 13 of 16 the right way; mark met); 2.8% for a BN bilayer's steps up to 1.7 GPa (arXiv:2609.30491; 5 values, mostly too high; 13% in changes between like cases, with 10 of 10 the right way; mark met); 6% for the splittings at K between the layers of WSe₂ (2 values; 36% in changes between like cases, with 1 of 1 the right way; mark met); 7% for bilayers' shear modes (10 values, mostly too low; 29% in changes between like cases, with 4 of 4 the right way; mark met); 6% for their breathing modes (7 values, mostly too low; 48% in changes between like cases, with 5 of 5 the right way; mark met); 51% for a shear wall's width in WS₂ (Weston et al., arXiv:1911.12664, who don't define it; 1 value, too high; mark missed); 0.3% for hexagonal layers' lattice constants, against their bulk crystals' (11 values, mostly too high; 2.2% in changes between like cases, with 53 of 53 the right way; mark met); 1.6% for the distances between layers' middles, against their bulk crystals' (13 values, mostly too high; 3.4% in changes between like cases, with 67 of 67 the right way; mark met). The marks are our own, and were set beforehand.", "Barriers and binding energies weren't checked against measurements. In an early sample of these bilayers, the bridge's energy differs from the RPA's by 6% (40 cases, and 30% at worst) in r²SCAN+rVV10, and by 77% (40 cases, mostly above, and 124% at worst) in HSE06-D3(BJ). Neither the RPA nor HSE06-D3(BJ) has its own spacings, on which that energy depends steeply.", "The LDA has no long-range dispersion. Its binding energies in an early sample of bilayers differ from r²SCAN+rVV10's by 34% (144 cases, mostly below, and 50% at worst).", "In an early sample, Quantum ESPRESSO differs from VASP by 7% (47 cases, mostly below, and at worst −9.9 against +1.9 mV) in the step, and 11% (56 cases, mostly below, and 18% at worst) in the bridge's energy. Each such percentage is the sum of the differences' sizes over the sum of the values'. A later case can differ by more than the sample's worst.", "A Janus layer's own step differs between the codes through Quantum ESPRESSO's potentials, which were made for PBE. In one MoSSe layer its step is 11% under VASP's with PseudoDojo's and 5% over with SG15's, while harder potentials move VASP's by under 2%.", "Band edges and gaps weren't checked against measurements. These methods' gaps, HSE06's included, are usually under a free layer's quasiparticle gap."], "layers_from_the_bottom": [{"layer": "GaSe-type In₂SSe (Se–In–In–S from the bottom)", "structure": "of GaSe's type", "r²SCAN+rVV10": {"own_lattice_constant_A": 3.93, "strain_percent": 0.0, "size_of_its_own_step_V": 0.173}}, {"layer": "GaSe-type In₂SSe (S–In–In–Se from the bottom)", "structure": "of GaSe's type", "r²SCAN+rVV10": {"own_lattice_constant_A": 3.93, "strain_percent": 0.0, "size_of_its_own_step_V": 0.173}}], "symmetry": "The pair has a centre of inversion at every shift, so no stacking has a dipole, and it isn't a sliding ferroelectric.", "lattice_constant_A": {"r²SCAN+rVV10": 3.93, "rev-vdW-DF2": 3.957, "optB86b-vdW": 3.945, "LDA": 3.877}, "binding_energy_in_the_lower_hollow_meV_per_A2": {"r²SCAN+rVV10": 15.31, "LDA": 10.06}, "stackings": {"first hollow": {"sites": "AbbA BaaB", "spacing_A": {"r²SCAN+rVV10": 3.012, "rev-vdW-DF2": 2.951, "optB86b-vdW": 2.946, "LDA": 2.836}, "upward_force_left_on_the_upper_layer_eV_per_A_per_cell": {"HSE06-D3(BJ)": -0.075}, "shear_mode_of_rigid_layers_per_cm": {"r²SCAN+rVV10": 14.7, "rev-vdW-DF2": 14.0, "optB86b-vdW": 14.2, "LDA": 14.8}, "breathing_mode_of_rigid_layers_per_cm": {"r²SCAN+rVV10": 26.0, "rev-vdW-DF2": 26.0, "optB86b-vdW": 26.3, "LDA": 27.2}, "gap_eV": {"r²SCAN+rVV10": 1.721, "rev-vdW-DF2": 1.163, "rev-vdW-DF2 with spin–orbit coupling": 1.15, "optB86b-vdW": 1.238, "LDA": 1.307, "HSE06": 2.121}, "valence_and_conduction_edges_against_the_vacuum_above_eV": {"r²SCAN+rVV10": [-6.092, -4.371], "rev-vdW-DF2": [-5.987, -4.823], "rev-vdW-DF2 with spin–orbit coupling": [-5.963, -4.813], "optB86b-vdW": [-5.965, -4.726], "LDA": [-5.966, -4.659], "HSE06": [-6.346, -4.225]}, "their_places": {"r²SCAN+rVV10": ["0.17 of the way from Γ to M, with 50% and 50% on the layers from the bottom", "Γ, with 50% and 50% on the layers from the bottom"], "rev-vdW-DF2 with spin–orbit coupling": ["0.17 of the way from Γ to M, with 50% and 50% on the layers from the bottom", "Γ, with 50% and 50% on the layers from the bottom"], "HSE06": ["0.11 of the way from Γ to K, with 50% and 50% on the layers from the bottom", "Γ, with 50% and 50% on the layers from the bottom"]}}, "second hollow": {"sites": "AbbA CbbC", "energy_over_the_first_hollow_meV_per_cell": {"r²SCAN+rVV10": 5.71, "optB86b-vdW": -3.92, "LDA": -4.0, "HSE06-D3(BJ)": -1.38}, "spacing_A": {"r²SCAN+rVV10": 2.952, "rev-vdW-DF2": 2.838, "optB86b-vdW": 2.846, "LDA": 2.678}, "upward_force_left_on_the_upper_layer_eV_per_A_per_cell": {"HSE06-D3(BJ)": -0.072}, "shear_mode_of_rigid_layers_per_cm": {"r²SCAN+rVV10": 15.1, "rev-vdW-DF2": 16.1, "optB86b-vdW": 16.1, "LDA": 18.2}, "breathing_mode_of_rigid_layers_per_cm": {"r²SCAN+rVV10": 23.6, "rev-vdW-DF2": 23.7, "optB86b-vdW": 23.8, "LDA": 24.5}, "gap_eV": {"r²SCAN+rVV10": 1.658, "rev-vdW-DF2": 1.089, "rev-vdW-DF2 with spin–orbit coupling": 1.078, "optB86b-vdW": 1.169, "LDA": 1.197, "HSE06": 2.062}, "valence_and_conduction_edges_against_the_vacuum_above_eV": {"r²SCAN+rVV10": [-6.058, -4.4], "rev-vdW-DF2": [-5.939, -4.849], "rev-vdW-DF2 with spin–orbit coupling": [-5.917, -4.839], "optB86b-vdW": [-5.919, -4.75], "LDA": [-5.891, -4.694], "HSE06": [-6.311, -4.249]}, "their_places": {"r²SCAN+rVV10": ["0.11 of the way from Γ to K, with 50% and 50% on the layers from the bottom", "Γ, with 50% and 50% on the layers from the bottom"], "rev-vdW-DF2 with spin–orbit coupling": ["0.17 of the way from Γ to M, with 50% and 50% on the layers from the bottom", "Γ, with 50% and 50% on the layers from the bottom"], "HSE06": ["0.11 of the way from Γ to K, with 50% and 50% on the layers from the bottom", "Γ, with 50% and 50% on the layers from the bottom"]}}, "bridge": {"sites": "midway between the hollows", "energy_over_the_first_hollow_meV_per_cell": {"r²SCAN+rVV10": 24.47, "LDA": 21.62, "HSE06-D3(BJ)": 29.47}, "spacing_A": {"r²SCAN+rVV10": 3.133, "LDA": 2.928}, "upward_force_left_on_the_upper_layer_eV_per_A_per_cell": {"HSE06-D3(BJ)": -0.074}}, "eclipsed": {"sites": "AbbA AccA", "energy_over_the_first_hollow_meV_per_cell": {"r²SCAN+rVV10": 95.58, "optB86b-vdW": 95.88, "LDA": 81.82, "HSE06-D3(BJ)": 133.82}, "spacing_A": {"r²SCAN+rVV10": 3.782, "rev-vdW-DF2": 3.698, "optB86b-vdW": 3.684, "LDA": 3.653}, "upward_force_left_on_the_upper_layer_eV_per_A_per_cell": {"HSE06-D3(BJ)": -0.066}}}, "sliding_between_the_hollows": {"methods_agree_on_the_lower_hollow": "no", "barrier_from_the_lower_hollow_meV_per_cell": {"r²SCAN+rVV10": 24.75, "LDA": 25.71}, "barrier_from_the_lower_hollow_meV_per_A2": {"r²SCAN+rVV10": 1.851, "LDA": 1.975}, "barrier_from_the_higher_hollow_meV_per_cell": {"r²SCAN+rVV10": 19.04, "LDA": 21.71}, "largest_shear_stress_out_of_the_lower_hollow_MPa": {"r²SCAN+rVV10": 375.0, "optB86b-vdW": 410.0, "LDA": 486.0}}, "r²SCAN+rVV10_along_the_long_diagonal": {"shift_from_the_eclipsed_stacking_A": [0.0, 1.134, 2.269, 2.836, 3.403, 3.97, 4.538, 5.672], "energy_meV_per_cell": [95.58, 62.53, 0.0, 12.64, 24.47, 17.77, 5.71, 65.06], "spacing_A": [3.782, 3.436, 3.012, 3.08, 3.133, 3.054, 2.952, 3.448]}, "r²SCAN+rVV10_structure_in_the_first_hollow": {"cell_A": [[3.4033, -1.9649, 0.0], [3.4033, 1.9649, 0.0], [0.0, 0.0, 28.0]], "fractional_positions": {"Se": "0.0000 0.0000 0.2588; 0.3333 0.3333 0.7412", "In": "0.3333 0.3333 0.3060; 0.3333 0.3333 0.4057; 0.0000 0.0000 0.5943; 0.0000 0.0000 0.6940", "S": "0.0000 0.0000 0.4462; 0.3333 0.3333 0.5538"}}, "run_times": ["r²SCAN+rVV10 relaxation in VASP, 3 runs (4 atoms): 218 to 451 s each on 8 vCPUs (AMD EPYC, Intel Xeon).", "r²SCAN+rVV10 relaxation in VASP, 3 runs (8 atoms): 576 to 758 s each on 16 vCPUs (AMD EPYC, Intel Xeon).", "r²SCAN+rVV10 relaxation in VASP, 6 runs (8 atoms): 468 to 936 s each on 32 vCPUs (AMD EPYC).", "r²SCAN+rVV10 single point and bands in VASP, 2 runs (8 atoms): 203 to 268 s each on 32 vCPUs (AMD EPYC, Intel Xeon).", "r²SCAN+rVV10 single points in VASP, 2 runs (8 atoms): 846 to 914 s each on 16 vCPUs (AMD EPYC).", "rev-vdW-DF2 relaxation in VASP, 5 runs (4 to 8 atoms): 55 to 681 s each on 8 vCPUs (AMD EPYC, Intel Xeon).", "rev-vdW-DF2 relaxation in VASP, 5 runs (8 atoms): 262 to 484 s each on 16 vCPUs (AMD EPYC).", "rev-vdW-DF2 single point and bands in VASP, 2 runs (8 atoms): 127 to 202 s each on 16 vCPUs (AMD EPYC).", "rev-vdW-DF2 single point and bands with spin–orbit coupling in VASP, 2 runs (8 atoms): 411 to 418 s each on 32 vCPUs (AMD EPYC).", "rev-vdW-DF2 single points in VASP, 2 runs (8 atoms): 508 to 628 s each on 8 vCPUs (AMD EPYC).", "optB86b-vdW relaxation in VASP, 5 runs (4 to 8 atoms): 65 to 332 s each on 8 vCPUs (AMD EPYC, Intel Xeon).", "optB86b-vdW relaxation in VASP, 5 runs (8 atoms): 294 to 469 s each on 16 vCPUs (AMD EPYC, Intel Xeon).", "optB86b-vdW single point and bands in VASP, 2 runs (8 atoms): 140 to 186 s each on 16 vCPUs (AMD EPYC).", "optB86b-vdW single points in VASP, 2 runs (8 atoms): 484 to 606 s each on 8 vCPUs (AMD EPYC).", "LDA relaxation in VASP, 10 runs (4 to 8 atoms): 42 to 436 s each on 8 vCPUs (AMD EPYC, Intel Xeon).", "LDA single point and bands in VASP, 2 runs (8 atoms): 95 to 100 s each on 16 vCPUs (AMD EPYC).", "LDA single points in VASP, 2 runs (8 atoms): 303 to 533 s each on 8 vCPUs (AMD EPYC).", "HSE06-D3(BJ) single point in VASP, 4 runs (8 atoms): 555 to 860 s each on 32 vCPUs (AMD EPYC, Intel Xeon).", "r²SCAN+rVV10 single points with spin in VASP, 2 runs (8 atoms): 518 to 751 s each on 16 vCPUs (AMD EPYC).", "r²SCAN+rVV10 single points of the layers, together and alone, in VASP, 2 runs (8 atoms): 378 to 487 s each on 16 vCPUs (AMD EPYC)."]}